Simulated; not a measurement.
{"property": "capture of carriers at a defect's level", "host": "wurtzite AlN", "formula": "AlN", "space_group": "P6_3mc", "defect": "Ge on a site of Al next to Hf on a site of Al", "symbol": "Ge_Al–Hf_Al", "level": "(+1/0)", "method": "Every value is calculated by DFT, and not measured, in our plane-wave PAW DFT code. Each is under its method's name: the screened hybrid HSE06; DD-r²SCAN, which is r²SCAN with a share of 1/ε∞ = 0.236 of unscreened exact exchange; the middle-range hybrid HISS; or plain r²SCAN, whose gap is too narrow. The cell has 160 sites, on r²SCAN's lattice, with one mean-value k-point and smooth cutoffs centred on 480 eV (HSE06 and HISS) and 510 eV (DD-r²SCAN and r²SCAN). Each charge's start came from a search of many sites, shapes and spins in r²SCAN and HSE06, on an earlier build. HSE06 relaxed those starts. To find two states that a downhill path joins, one charge's structure is then given the other charge and relaxed. Each method relaxed both states at those spins, and followed each along the line through the minima, with closed shells kept unpolarised. Lower electronic states were searched for at both minima's structures, and not at the other points. The points take a looser SCF tolerance than the default, which moved a test's energy by under 0.2 meV. Where the carrier leaves its orbital on the defect, the difference of the two curves is extended as a straight line. Levels have Kumagai and Oba's correction (Phys. Rev. B 89, 195205), and count from that method's own band edges. The ions beyond the cell are added, as a second vibration that a point charge displaces, to the relaxation energies, Huang–Rhys factors, light, barriers and cross-sections. Cross-sections follow Alkauskas, Yan and Van de Walle (Phys. Rev. B 90, 075202), on each method's anharmonic curves. All take HSE06's electron–phonon coupling with the bands within 26 meV of the edge, uncorrected for the cell's charge, and a point charge's Sommerfeld factor at HSE06's harmonic mean mass. That analysis is by our own code. There is no spin–orbit coupling, dispersion term, vibrational entropy or narrowing of the gap by vibrations.", "lab_check": {"result": "This kind missed most of the marks that were set before it was compared with measurements. Only its levels passed. The figures are HSE06's, mostly for Si, Ge and GaN, and no gate oxide or silicon nitride was checked.", "levels": "Passed in HSE06 and DD-r²SCAN, and missed in the other two. 55 of 57 were found, and missed by 0.13 eV on average (10% of the gap), and by up to 0.67. DD-r²SCAN's missed by 0.13, HISS's by 0.18 and r²SCAN's by 0.28. Differences within a host missed by 0.14 eV, which is 90% of their mean size, though those over 0.2 eV had the right sign in 93% of pairs. The only three in oxides (Ga₂O₃ and ZnO) were all about 0.4 eV too shallow (34 to 71% of their depth). HSE06's gaps of GaN and AlN are 8% too narrow, and the other hybrids' 5 to 16% too wide. Oxides' gaps may be further off.", "relaxation_energies": "Missed. 20 were too large by 0.17 eV on average (53% of the measured mean), as an offset and not a factor, and the other hybrids' were larger still. In GaN about 0.07 eV of that comes from how the measured ones are defined. Changes within a host were good to 28%, and those over 0.1 eV had the right sign in 96% of pairs. Ten phonon energies were 37% too low, largely as they leave out the ions beyond the cell.", "light": "Missed. All 16 energies were too low, by 0.45 eV on average (17%; DD-r²SCAN's missed by 12% and HISS's by 11%) and by up to 1.3 in ZnO, though changes over 0.2 eV within a host all had the right sign. Ten widths in GaN were within 11% on average, but their order was unreliable.", "cross_sections": "Missed badly. 30 of 44 got a value. The 16 that release under three times their relaxation energy were off by a median factor of 10, and by up to 10⁵. The other 14 were off by a median factor of about 6,000, and by up to 10¹⁰ or more, nearly all too low, as were all 7 at attractive centres.", "barriers": "Missed. The cross-sections' own had a value for only 11, which missed by 0.02 eV on average, or as much as their size. Of the 16 classical barriers on the curves, 8 were under 0.1 eV, and the rest were 0.12 to 2.3 eV. So a high barrier or a small cross-section here doesn't show that the real capture is slow."}, "known_error": "A random sample, of 69 levels of 25 defects, was repeated in HSE06 in a cell about twice as large, at one k-point. In gaps over 2 eV the levels moved by 0.3% of the gap on average, the relaxation energies by 1.5% of their mean and the barriers by 5% of theirs. In narrower gaps those were 1.3%, 7% and 27%, the last mostly in a few cases. Cross-sections typically moved under twofold, but at worst by over 10⁵ (in Ge). By the later, fuller set of those repeats, about one in nine distances between the minima, and one in seven Huang–Rhys factors, moved by 10% or more. Searching 26 crossings in all coordinates changed their barriers by about 20% of their mean, and lowered 5 by over 0.1 eV. In a small cell, VASP's HSE06 repeated 172 sums of the two relaxation energies to 0.3% of their mean in the wider gaps, and to 0.5% in the narrower. In one more it ended in another electronic state, and was 55% higher. A barrier that rests on an extended curve is rough. Searching 61 defects again, with three times the random moves, found a lower state at 7 of their 183 stable charges (4%).", "definitions": "Q is the mass-weighted distance along the straight line from the higher charge's minimum (x = 0) to the lower's (x = 1). A charge's relaxation energy is its energy at the other's structure above its own minimum. Its phonon energy is from the cell's curvature along Q about that minimum, and its Huang–Rhys factor counts the phonons in its relaxation. A barrier on the curves is the least classical energy at which the two states meet, with the carrier at its band's edge. Tunnelling or a crossing off the line can make a real activation energy far lower, and a repulsive centre's field adds to it. Marcus's is (released − λ)²/4λ, for the mean relaxation energy λ, where the two are within twofold. A capture is inverted if it releases more than the final charge's relaxation energy. Light's energies are vertical ones, between the level and that band's edge. They're given where they lie in the gap and both charges keep the carrier on the defect, and don't show that it glows. A width is at half height, for a Gaussian. It takes one vibration along the line for all those in the cell, and so is narrower than they would give wherever soft and stiff ones both take part. A cross-section is for direct capture by many phonons alone, into one final structure, and is the coefficient over √(3kT/m), with the density-of-states mass. It leaves out capture through excited or hydrogen-like states, other vibrations, Auger capture and light, so a real one can be far larger. The carrier is taken to be in its band, though many oxides trap holes by themselves. A host's atom between the sites, with an empty site beside it, has sometimes just swung aside by about 1 Å, with its bonds whole. A small v is a vacancy.", "notes_with_values_in_HSE06_unless_they_name_another_method": ["Some of these results are doubtful; see the notes after them."], "band_gap_eV": {"HSE06": 5.59, "DD-r²SCAN": 6.65, "HISS": 6.62, "r²SCAN": 4.91}, "level_above_valence_band_eV": {"HSE06": 3.29, "DD-r²SCAN": 3.84, "HISS": 3.75, "r²SCAN": 2.77}, "distance_between_the_minima_u½Å": {"HSE06": 3.73, "DD-r²SCAN": 3.69, "HISS": 3.73, "r²SCAN": 3.58}, "longest_move_of_an_atom_Å": {"HSE06": 0.75, "DD-r²SCAN": 0.74, "HISS": 0.75, "r²SCAN": 0.73}, "part_of_each_relaxation_energy_from_ions_beyond_the_cell_eV": 0.2, "states": [{"charge": 1, "net_spin_μB": 1, "structure_in_HSE06": "One Ge lies on a 4-fold site of Al, with 4 N at 1.90 to 2.04 Å. One Hf lies on a 4-fold site of Al, with 4 N at 2.02 to 2.07 Å. Those two atoms are 2.84 Å apart.", "relaxation_energy_eV": {"HSE06": 1.42, "DD-r²SCAN": 1.48, "HISS": 1.52, "r²SCAN": 1.34}, "phonon_energy_meV": {"HSE06": 39, "DD-r²SCAN": 40, "HISS": 40, "r²SCAN": 38}, "Huang_Rhys_factor": {"HSE06": 33.0, "DD-r²SCAN": 34.0, "HISS": 35.0, "r²SCAN": 32.0}}, {"charge": 0, "net_spin_μB": 0, "structure_in_HSE06": "One Ge lies on a 4-fold site of Al, with 3 N at 1.95 to 1.96 Å. One Hf lies on a 4-fold site of Al, with 4 N at 1.99 to 2.11 Å. Those two atoms are 2.79 Å apart. Of the host's other atoms, these have drawn together: Al–N from 3.08 to 2.00 Å.", "relaxation_energy_eV": {"HSE06": 1.78, "DD-r²SCAN": 1.87, "HISS": 1.96, "r²SCAN": 1.7}, "phonon_energy_meV": {"HSE06": 53, "DD-r²SCAN": 54, "HISS": 55, "r²SCAN": 53}, "Huang_Rhys_factor": {"HSE06": 32.0, "DD-r²SCAN": 32.0, "HISS": 34.0, "r²SCAN": 30.0}}], "electron_capture": {"reaction": "Ge_Al–Hf_Al(+1) + e⁻ → Ge_Al–Hf_Al(0)", "centre": "attractive", "energy_released_eV": {"HSE06": 2.3, "DD-r²SCAN": 2.81, "HISS": 2.87, "r²SCAN": 2.14}, "Marcus's_barrier_eV": {"HSE06": 0.08, "DD-r²SCAN": 0.19, "HISS": 0.18, "r²SCAN": 0.06}, "emitted_light_eV": {"HSE06": 0.52, "DD-r²SCAN": 0.94, "HISS": 0.91, "r²SCAN": 0.44}, "its_width_at_0_K_eV": {"DD-r²SCAN": 0.47, "HISS": 0.48}, "absorbed_light_that_frees_the_carrier_eV": {"HSE06": 3.72, "DD-r²SCAN": 4.29, "HISS": 4.39, "r²SCAN": 3.48}, "doubts_on_the_cross_section": "With the coupling at Ge_Al–Hf_Al(+1) instead, HSE06 gives 7.1e-15 cm². A value over 1.4e-13 cm² passes what s-wave scattering allows at 300 K, so it only shows that the capture is very fast.", "direct_multiphonon_cross_section_at_300_K_cm²": {"HSE06": 7.9e-14, "DD-r²SCAN": 7.2e-16, "HISS": 1.2e-15, "r²SCAN": 1.6e-13}, "its_range_among_the_hybrids_in_decades": 2.0, "in_HSE06": {"coupling_eV_per_u½Å": 0.083, "coupling_taken_at": "Ge_Al–Hf_Al(0)", "Sommerfeld_factor_at_300_K": 11.0, "coefficient_at_300_K_cm³_per_s": 1.7e-06, "cross_section_cm²": {"150 K": 1.3e-13, "450 K": 6.7e-14}, "its_activation_energy_near_300_K_eV": -0.01}}, "hole_capture": {"reaction": "Ge_Al–Hf_Al(0) + h⁺ → Ge_Al–Hf_Al(+1)", "centre": "neutral", "energy_released_eV": {"HSE06": 3.29, "DD-r²SCAN": 3.84, "HISS": 3.75, "r²SCAN": 2.77}, "barrier_on_the_curves_eV": {"DD-r²SCAN": "over 2.5", "HISS": "over 2.5"}, "Marcus's_barrier_eV": {"HSE06": 0.45, "DD-r²SCAN": 0.7, "HISS": 0.58, "r²SCAN": 0.26}, "emitted_light_eV": {"HSE06": 1.88, "DD-r²SCAN": 2.36, "HISS": 2.22, "r²SCAN": 1.43}, "its_width_at_0_K_eV": {"HSE06": 0.5, "DD-r²SCAN": 0.51, "HISS": 0.52, "r²SCAN": 0.49}, "absorbed_light_that_frees_the_carrier_eV": {"HSE06": 5.07, "DD-r²SCAN": 5.71, "HISS": 5.71, "r²SCAN": 4.46}, "direct_multiphonon_cross_section_at_300_K_cm²": {"HSE06": 6.3e-24, "DD-r²SCAN": "under 1e-24", "HISS": "under 1e-24", "r²SCAN": 6.3e-21}, "in_HSE06": {"coupling_eV_per_u½Å": 0.011, "coupling_taken_at": "Ge_Al–Hf_Al(+1)", "Sommerfeld_factor_at_300_K": 1.0, "coefficient_at_300_K_cm³_per_s": 5.9e-17, "cross_section_cm²": {"150 K": 4.2e-24, "450 K": 1.7e-23}, "its_activation_energy_near_300_K_eV": 0.04}}, "agreement_between_methods": {"the_level_lies": {"in the gap's upper half": "HSE06, DD-r²SCAN, HISS and r²SCAN"}, "the_lower_barrier_on_the_curves_is": {"the electron's": "HSE06, DD-r²SCAN, HISS and r²SCAN"}, "the_electron's_capture_is": {"inverted": "HSE06, DD-r²SCAN, HISS and r²SCAN"}, "the_hole's_capture_is": {"inverted": "HSE06, DD-r²SCAN, HISS and r²SCAN"}, "range_of_λ_among_the_hybrids_as_percent_of_its_mean": 9}, "atoms_in_HSE06": {"orbital_that_takes_the_carrier": "By Löwdin's projections at x = 0.43 and one k-point, which can make like atoms differ, it has 29% on Ge1 (mostly s), 22% on N4 (mostly p), 16% on N6 (mostly p) and 7% on Hf1 (mostly d), and 2% on the half of the atoms that is furthest from the defect.", "bonds_and_near_distances_that_change_most_Å_from_+1_to_0": ["Al1–N4 2.966 → 2.003", "N4–Ge1 2.027 → 2.807", "N4–N6 3.58 → 4.20", "Al1–N9 1.885 → 2.024", "N4–Hf1 2.069 → 1.993", "N6–Ge1 2.036 → 1.964", "N1–Ge1 1.897 → 1.953"], "columns": "atom | place at x = 0, in Å from the defect's middle | move to x = 1, in Å | moments at x = 0 and 1, in μB | Bader charges likewise", "nearest_atoms": ["Ge1 | 0.72 0.40 -1.15 | -0.09 -0.01 -0.03 | 0.22 0.00 | 1.60 1.09", "Hf1 | -0.72 -0.40 1.15 | 0.05 0.04 0.01 | 0.12 0.00 | 2.33 2.35", "N1 | 2.30 -0.41 -1.81 | -0.02 -0.01 -0.04 | 0.02 0.00 | -2.21 -2.24", "N2 | 0.76 2.21 -1.79 | -0.01 0.02 -0.06 | 0.01 0.00 | -2.21 -2.24", "N3 | -2.44 0.54 0.62 | 0.00 0.01 0.00 | 0.00 0.00 | -2.27 -2.30", "N4 | 1.03 0.65 0.84 | -0.02 -0.03 0.75 | 0.17 0.00 | -2.08 -2.25", "N5 | -0.79 -2.36 0.62 | 0.03 0.02 -0.01 | 0.01 0.00 | -2.29 -2.30", "N6 | -0.93 -0.49 -1.93 | 0.01 -0.02 -0.04 | 0.20 0.00 | -2.22 -2.27", "N7 | -0.77 -0.42 3.22 | -0.07 -0.04 0.04 | 0.01 0.00 | -2.29 -2.30", "Al1 | 0.81 0.50 3.79 | 0.03 0.01 -0.21 | 0.01 0.00 | 2.48 2.50", "N8 | 2.35 -0.43 3.22 | 0.12 -0.08 0.12 | 0.01 0.00 | -2.48 -2.47", "N9 | 0.77 0.47 5.67 | 0.01 0.00 -0.07 | 0.00 0.00 | -2.48 -2.47"]}, "curves_in_HSE06": {"columns": "x | Q in u½Å | the cell's energy in eV above its own minimum, of Ge_Al–Hf_Al(+1) | of Ge_Al–Hf_Al(0). Brackets mark a point that the curve leaves out, as one charge's electrons are changing their state there or before it, and a dash one that wasn't obtained.", "points": ["-0.64 | -2.37 | 2.684 | (4.987)", "-0.52 | -1.94 | 1.470 | (3.686)", "-0.39 | -1.45 | 0.644 | 2.746", "-0.29 | -1.07 | 0.294 | 2.295", "0.00 | 0.00 | 0.000 | 1.581", "0.14 | 0.53 | 0.038 | 1.300", "0.29 | 1.07 | 0.130 | 1.015", "0.43 | 1.60 | 0.259 | 0.733", "0.57 | 2.13 | 0.422 | 0.469", "0.71 | 2.67 | 0.624 | 0.241", "0.86 | 3.20 | 0.877 | 0.071", "1.00 | 3.73 | 1.217 | 0.000", "1.21 | 4.52 | 2.038 | 0.257", "1.31 | 4.88 | 2.663 | 0.649", "1.42 | 5.29 | 3.722 | 1.470", "1.51 | 5.65 | 5.112 | 2.682"]}, "host_crystal": {"primitive_cell_Å": ["3.1071 0.0000 0.0000", "-1.5536 2.6908 0.0000", "0.0000 0.0000 4.9789"], "supercell_matrix": [[-4, 0, 0], [1, -2, 2], [2, 5, 0]], "nearest_image_Å": 12.4, "means_over_directions_in_r²SCAN": {"optical_permittivity": 4.24, "static_permittivity": 8.23, "mean_longitudinal_optical_phonon_meV": 113}, "masses_of_one_band_and_valley_in_HSE06": {"electron": {"density_of_states": 0.3, "harmonic_mean": 0.3}, "hole": {"density_of_states": 1.6, "harmonic_mean": 0.64}}}, "notes_on_the_results": {"notes_with_values_in_HSE06_unless_they_name_another_method": ["This Ge_Al–Hf_Al(+1) lies 0.36 eV above the lowest that was found at that charge, and so is metastable. The level between the two charges' lowest states is at 3.66 eV from the valence band's edge.", "Ge_Al–Hf_Al(+1) is never the lowest charge (a negative U), by at least 0.26 eV: +2 and 0 are equal at 3.91 eV from the valence band's edge.", "At the other charge's structure Ge_Al–Hf_Al(0) has a lower electronic state than the one whose values are given: by 0.06 eV in DD-r²SCAN (net spin 0 μB).", "In HSE06, DD-r²SCAN, HISS and r²SCAN an atom moves by over 0.6 Å, so one straight vibration describes the change only roughly.", "In DD-r²SCAN and HISS the bound on the hole's barrier holds only on this straight line. Two parabolas with the mean relaxation energy would cross at under half that height, so a bent path may be far lower."]}, "run_times": ["HSE06 relaxation and search for lower electronic states in our DFT code, 4 runs (160 atoms): 18 to 39 s each on one H100.", "HSE06 in our DFT code: both charges' relaxations, the points of both curves, and the searches for lower electronic states (160 atoms): 230 s on one H100.", "HSE06 relaxation of the perfect supercell, and band edges in the primitive cell, in our DFT code (160 atoms): 16 s on one H200.", "HSE06 electron–phonon couplings with the band edges in our DFT code (160 atoms): 102 s on one H100.", "DD-r²SCAN in our DFT code: both charges' relaxations, the points of both curves, and the searches for lower electronic states (160 atoms): 211 s on one H100.", "DD-r²SCAN relaxation of the perfect supercell, and band edges in the primitive cell, in our DFT code (160 atoms): 17 s on one H200.", "HISS in our DFT code: both charges' relaxations, the points of both curves, and the searches for lower electronic states (160 atoms): 224 s on one H100.", "HISS relaxation of the perfect supercell, and band edges in the primitive cell, in our DFT code (160 atoms): 34 s on one H200.", "r²SCAN in our DFT code: both charges' relaxations, the points of both curves, and the searches for lower electronic states (160 atoms): 750 s on 32 vCPUs (AMD EPYC 9755).", "r²SCAN relaxation of the perfect supercell, and band edges in the primitive cell, in our DFT code (160 atoms): 12 s on one H200."]}